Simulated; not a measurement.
{"formula": "Ba4ZrO6", "space_group": "R-3c", "property": "Seebeck coefficient against doping and temperature", "of": {"carriers": "electrons"}, "method": {"name": "Boltzmann equation at a constant relaxation time, on HSE06's bands with spin–orbit coupling, as our own script fitted them to its levels and r²SCAN's", "program": "The DFT code and BoltzTraP2 26.3.1", "known_error": "In our only tests with gaps over 1 eV in r²SCAN, on three oxides and TiCoSb, whose gaps reach 2.2 eV, it fell short of all 14 measured coefficients, typically by a third."}, "notes": ["BoltzTraP2 interpolated the bands from 78 k-points that symmetry leaves distinct, and misses further points near the edges by about 4 meV.", "Each mass is that of one parabolic band with as many electrons and the same conductivity or Seebeck coefficient.", "The values without an axis are for grains of all orientations side by side.", "While one sign of carrier conducts, the coefficient depends on how the relaxation time changes with energy, and not on its length. The second set of values has scattering in proportion to the density of states, which in doped crystals missed measurements by more, nearly always falling short, and sometimes had the wrong sign.", "Doping only moves the Fermi level in the static crystal's bands, which is crude at 10²¹ per cm³. Phonon drag and polarons are left out, and whether the crystal can be so doped or so heated isn't calculated.", "The remaining notes are on the crystal's structure and ground state.", "The gap in r²SCAN is typically 20 to 30% too narrow, by our tests."], "caution": "Some of these results are doubtful; see the notes after them.", "structure": {"cell": {"a": 10.412, "c": 12.926}, "sites": [["Ba", "6a", 0, 0, 0.25], ["Ba", "18e", 0.3611, 0, 0.25], ["Zr", "6b", 0, 0, 0], ["O", "36f", 0.0234, 0.1772, 0.4036]], "relaxed_in": "r²SCAN", "starting_structure": "a calculated one from the Materials Project"}, "values": {"net_doping_per_cm3": [1e+18, 1e+19, 1e+20, 1e+21], "seebeck_coefficient_microvolt_per_K": {"300 K": [-755, -557, -358, -152], "600 K": [-791, -593, -394, -191], "900 K": [-812, -614, -415, -213]}, "seebeck_coefficient_with_scattering_by_density_of_states_microvolt_per_K": {"300 K": [-752, -554, -357, -167], "600 K": [-804, -605, -407, -205], "900 K": [-827, -628, -430, -228]}, "seebeck_coefficient_by_axis_microvolt_per_K": {"a": {"300 K": [-745, -546, -348, -142], "600 K": [-785, -586, -388, -186], "900 K": [-808, -609, -411, -210]}, "c": {"300 K": [-785, -586, -387, -177], "600 K": [-806, -608, -408, -202], "900 K": [-821, -623, -424, -220]}}, "conductivity_over_relaxation_time_1e18_per_ohm_m_s": {"300 K": [0.0052, 0.052, 0.52, 5.5], "600 K": [0.0051, 0.051, 0.51, 5.0], "900 K": [0.0047, 0.047, 0.47, 4.6]}, "conductivity_over_relaxation_time_by_axis_1e18_per_ohm_m_s": {"a": {"300 K": [0.0058, 0.058, 0.58, 5.8], "600 K": [0.0053, 0.053, 0.52, 5.1], "900 K": [0.0048, 0.048, 0.48, 4.6]}, "c": {"300 K": [0.004, 0.04, 0.41, 4.7], "600 K": [0.0047, 0.047, 0.47, 4.8], "900 K": [0.0046, 0.046, 0.46, 4.6]}}, "fermi_level_above_the_conduction_band_bottom_eV": {"300 K": [-0.17, -0.11, -0.04, 0.03], "600 K": [-0.37, -0.25, -0.13, 0.0], "900 K": [-0.59, -0.42, -0.23, -0.04]}, "conductivity_mass_in_electron_masses": {"300 K": [5.4, 5.4, 5.4, 5.2], "600 K": [5.6, 5.6, 5.6, 5.7], "900 K": [6.0, 6.0, 6.0, 6.1]}, "seebeck_mass_in_electron_masses": {"300 K": [7.6, 7.6, 7.5, 6.2], "600 K": [5.0, 5.0, 5.0, 4.4], "900 K": [3.9, 3.9, 3.9, 3.6]}, "highest_power_factor_over_relaxation_time_1e10_W_per_m_K2_s": {"300 K": 13, "600 K": 18, "900 K": 21}, "doping_at_that_power_factor_per_cm3": {"300 K": 8e+20, "600 K": 1e+21, "900 K": 1e+21}, "seebeck_coefficient_at_that_power_factor_microvolt_per_K": {"300 K": -178, "600 K": -191, "900 K": -213}, "gap_of_these_bands_eV": 4.57}, "ground_state": {"method": "r²SCAN", "program": "dft", "energy_above_hull_meV_per_atom": 53, "magnetic_order": "none"}, "notes_on_the_results": {"notes": ["The electrons are so heavy that they may hop rather than move in bands, which the calculation assumes.", "The bands are r²SCAN's, corrected by a fit to HSE06's own levels at 36 k-points. Near the edges the fit misses a point that is left out of it by about 2 meV, on average.", "The bands have a gap of 4.57 eV, against a gap of 3.59 eV in r²SCAN with spin–orbit coupling.", "Within 0.3 eV of their bottom, the conduction bands have minima at Γ (one valley) and at Γ (one valley, 0.26 eV higher).", "The highest power factor is sought among the dopings of 10¹⁷ to 10²¹ per cm³ that give the coefficient the carriers' own sign, and leave the Fermi level within 0.5 eV of the gap. At 600 and 900 K it is still rising at one of those limits."]}, "run_times": {"this_property": ["r²SCAN+SOC single point with band energies, 5 runs (22 atoms, 3×3×3 k-mesh): from 10 s (bands at 3 k-points) to 61 s (bands at 82 k-points) on 16 vCPUs (AMD EPYC), summing to 2.0 min.", "Gaussian-process model of a hybrid's correction to the bands, 3 runs: 1 to 2 s each on 4 vCPUs (AMD EPYC), summing to 5 s.", "HSE06+SOC single point with band energies, 5 runs (22 atoms, 3×3×3 k-mesh, bands at 6 k-points, light settings): 2.3 to 2.6 min each on 32 vCPUs (AMD EPYC), summing to 12 min.", "BoltzTraP2, band interpolation and Boltzmann transport (22 atoms, 25 bands, 78 irreducible k-points): 7 s on 4 vCPUs (AMD EPYC).", "BoltzTraP2, band interpolation and search for valleys (22 atoms, 25 bands, 78 irreducible k-points): 3 s on 4 vCPUs (AMD EPYC).", "Together these used 7.2 vCPU-hours."]}}